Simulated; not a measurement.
{"formula": "Ba2CdS2F2", "space_group": "P-4m2", "property": "refractive index and optical absorption", "method": {"name": "r²SCAN by independent particles, moved to HSE06's gap, without excitons, local fields, phonons or spin–orbit coupling", "program": "dft", "known_error": "In our tests on 54 crystals with direct gaps over 1.2 eV, it missed the refractive index measured below the gap by 3% on average, while Abbe numbers were about a quarter too high, and absorption near the edge was often only half the measured."}, "notes": ["The onsets share the error of HSE06's gap. In our tests on 150 semiconductors to which it gave 1 to 4 eV, HSE06 missed the measured gap by 0.3 eV on average, and was up to about 1 eV too narrow in ionic ones.", "The remaining notes are on the crystal's structure and ground state.", "The gap in r²SCAN is typically 20 to 30% too narrow, by our tests."], "structure": {"cell": {"a": 4.167, "c": 9.401}, "sites": [["Ba", "2g", 0, 0.5, 0.3307], ["Cd", "1a", 0, 0, 0], ["S", "2g", 0, 0.5, 0.8347], ["F", "1c", 0.5, 0.5, 0.5], ["F", "1d", 0, 0, 0.5]], "relaxed_in": "r²SCAN", "starting_structure": "a calculated one from the Open Quantum Materials Database"}, "values": {"refractive_index_at_long_wavelengths": 2.04, "electronic_permittivity": 4.17, "refractive_index_at_589_nm": 2.12, "refractive_index_at_589_nm_by_polarisation": {"across c": 2.14, "along c": 2.08}, "birefringence_at_long_wavelengths": 0.041, "birefringence_at_589_nm": 0.052, "abbe_number": 18, "onset_of_direct_absorption_at_1_per_μm_eV": 3.41, "onset_above_band_gap_eV": 0.06, "onset_of_direct_absorption_at_10_per_μm_eV": 4.26, "direct_absorption_at_589_nm_per_μm": 0, "efficiency_of_an_ideal_solar_cell_0.5_μm_thick_by_direct_absorption_percent": 1.6}, "ground_state": {"method": "r²SCAN", "program": "dft", "energy_above_hull_meV_per_atom": 17, "magnetic_order": "none"}, "notes_on_the_results": {"notes": ["Every transition is moved up by 0.57 eV, which makes the least direct gap 3.35 eV, as in HSE06. That is also its band gap.", "The transition across r²SCAN's least direct gap, at Γ, is allowed: its Kane energy 2|p|²/m is 1.71 eV, as a mean over polarisations (2.6 across c and 0.00 along c). That is summed over the 2 transitions within about 0.03 eV of the lowest.", "Some polarisation reaches 1 per μm at 3.38 eV, and at 3.84 eV all of them do, a spread of 0.46 eV. By axis, it is first reached at 3.38 eV across c and 3.84 eV along c.", "Up to 10 eV, the mean ε₂, smoothed by 0.1 eV, has peaks of 5.1 at 5.0 eV, 5.3 at 6.0 eV, 6.3 at 6.9 eV and 4.7 at 7.7 eV."]}, "run_times": {"this_property": ["HSE06 single point (7 atoms, 64 k-points): 15 s on 16 vCPUs (Intel Xeon).", "r²SCAN single point with independent-particle optics (7 atoms, 100 k-points, 50-point k-mesh for the optics, 74 bands, k·p interpolation between the k-points): 27 s on 4 vCPUs (Intel Xeon).", "r²SCAN single point with independent-particle optics (7 atoms, 100 k-points, 1 k-point for the optics, 25 empty bands): 11 s on 4 vCPUs (Intel Xeon).", "Together these used 6.5 vCPU-minutes."]}}